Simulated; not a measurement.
{"formula": "La3BiO7", "space_group": "Cmcm", "property": "lattice thermal conductivity", "of": {"temperature_K": 600}, "method": {"name": "the phonons' Boltzmann equation with three-phonon, four-phonon and isotope scattering, and wave-like tunnelling between branches, on forces from r²SCAN", "program": "The DFT code, phono3py 4.13 and FourPhonon 1.3, with our own scripts for the force constants", "known_error": "In our tests near 300 K, some in PBEsol, crystals that were too anharmonic for this method or had imaginary modes came out at 0.3 to 4 times the measured value."}, "notes": ["The crystal is taken as perfectly ordered, and any mixing of its elements on one kind of site, as in a solid solution, would usually lower the conductivity, and greatly if their masses differ widely.", "Wavevectors q are in the reciprocal axes of the conventional cell.", "The vibrations are calculated without spin–orbit coupling, which can shift them with such heavy atoms.", "The remaining notes are on the crystal's structure and ground state.", "The gap in r²SCAN is typically 20 to 30% too narrow, by our tests."], "caution": "Some of these results are doubtful; see the notes after them.", "structure": {"cell": {"a": 7.856, "b": 11.203, "c": 7.996}, "sites": [["La", "4a", 0, 0, 0], ["La", "8g", 0.2358, 0.2642, 0.25], ["Bi", "4b", 0, 0.5, 0], ["O", "4c", 0, 0.1349, 0.25], ["O", "4c", 0, 0.4314, 0.25], ["O", "4c", 0, 0.8718, 0.25], ["O", "16h", 0.198, 0.3763, 0.5275]], "relaxed_in": "r²SCAN", "starting_structure": "a calculated one from the Alexandria database"}, "values": {"conductivity_W_per_m_K": null}, "ground_state": {"method": "r²SCAN", "program": "dft", "energy_above_hull_meV_per_atom": 0, "magnetic_order": "none"}, "notes_on_the_results": {"notes": ["The conductivity isn't settled, since at 600 K the calculated widths of its phonons are on average 10.1% of their frequencies, and we trust this perturbation theory only up to 8%. The fitted force constants give no imaginary phonon.", "The solution itself came to 1.83 W/(m K), as a mean over directions. That and the figures below may be far off, and count as no values. In our tests, crystals that were too anharmonic mostly came out at 0.4 to 0.9 times their measured conductivities, but CuI at 4 times. The force constants were fitted to the forces in 64 randomly displaced supercells, with Born charges found by perturbation theory with r²SCAN.", "By direction, the solution came to 1.45 W/(m K) along a, 1.77 along b and 2.28 along c.", "The heat capacity is 2.47 MJ/(m³ K). In displacements as large as classical thermal motion's, the cubic forces are 22% of the harmonic ones. The strongest bonds set that figure, which says little of a loosely held atom. Over all the modes, most of which carry little heat, the phonons' widths are on average 10.1% of their frequencies. Four-phonon collisions make 20% of the scattering of those that carry the heat.", "Half of the heat is carried by phonons below 45 cm⁻¹, and nine tenths below 259, in a spectrum that reaches 647. Half is carried by free paths of over 18 nm, in modes that hold 0.38% of the heat capacity. Half is carried by phonons that are faster than 2.8 km/s, and half by those that live longer than 6.4 ps. These medians follow whichever modes still carry the heat, so more scattering can raise them.", "By frequency, in steps of 50 cm⁻¹ from zero, the shares of the heat are 56, 22, 8, 2, 1, 2, 2, 1 and 1%, with 5% above 450. By branch, counted from the lowest at each wavevector, the first 6 carry 27, 30, 15, 1, 1 and 1%, and the other 60 together 24%.", "These are the 8 modes with the largest shares of the heat on this mesh of 250 wavevectors, each with its number of equivalent wavevectors, its frequency, speed and lifetime, and their joint share: branch 3 at q = (0, 0, 1/5), ×2, 48 cm⁻¹, 5.6 km/s, 9.3 ps, 4.5%; branch 2 at q = (0, 1/5, 1/5), ×4, 29 cm⁻¹, 2.8 km/s, 24 ps, 4.4%; branch 1 at q = (0, 0, 1/5), ×2, 24 cm⁻¹, 2.8 km/s, 36 ps, 4.3%; branch 2 at q = (1/5, 1/5, 0), ×4, 31 cm⁻¹, 2.8 km/s, 20 ps, 4.0%; branch 3 at q = (0, 1/5, 0), ×2, 33 cm⁻¹, 5.5 km/s, 13 ps, 3.9%; branch 1 at q = (1/5, 0, 0), ×2, 25 cm⁻¹, 2.8 km/s, 31 ps, 3.8%; branch 1 at q = (1/5, 1/5, 1/5), ×8, 38 cm⁻¹, 2.7 km/s, 11 ps, 3.6%; branch 1 at q = (0, 1/5, 1/5), ×4, 29 cm⁻¹, 2.7 km/s, 20 ps, 3.5%. The modes nearest Γ also stand for the longer waves that the mesh misses, so their shares, and those of the lowest frequencies, depend on the mesh. The four-phonon rates are sampled at random, so the lifetime and share of a mode that is scattered mostly that way can be far off.", "It would be 26% higher without four-phonon scattering, the same with one isotope of each element, and the same by relaxation times. Tunnelling between modes gives 31% of it, or 0.57 W/(m K), which is left out of the shares of the heat above. Tunnelling isn't calculated again for any figure in grains, with one isotope or without four-phonon scattering. Our own correction for the longest sound waves, which phono3py's mesh samples poorly, gives 13% of the conductivity. In grains of 100 nm, whose walls scatter every phonon, it is 1.53 W/(m K), or 84% as much.", "At 600 K its phonons are strongly damped. Heat then also shifts their frequencies, which is left out, and can change the value by a third or more.", "A separate calculation of its harmonic spectrum, by frozen waves, found no imaginary mode at its own wavevectors."]}, "run_times": {"this_property": ["Drawing of randomly displaced supercells: 2 s on 4 vCPUs (Intel Xeon).", "r²SCAN single point, 68 runs: from 10 s (66 atoms, 6 k-points) to 58 s (110 atoms, 12 k-points) on 16 vCPUs, summing to 29 min.", "r²SCAN DFPT permittivity and Born charges with their ground state (22 atoms, 48 k-points, 48-point k-mesh for the density and further k-points of its own for the field's response): 66 s on 4 vCPUs (Intel Xeon 6975P-C).", "phono3py and FourPhonon, phonon Boltzmann transport with three-phonon scattering and randomly sampled four-phonon processes, after a fit of force constants to given forces (22 atoms, 250 three-phonon q-points): 4.1 min on 16 vCPUs (Intel Xeon).", "Together these used 8.9 vCPU-hours."]}}